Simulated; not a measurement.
{"formula": "Sr3Au8Ga3", "space_group": "C2/m", "property": "plasma frequency and Fermi velocity", "method": {"name": "r²SCAN", "program": "The DFT code and BoltzTraP2 26.3.1", "known_error": "In our tests on 28 metals, its plasma frequencies missed the measured ones by 13% in the median and were mostly too high, most of all in the magnets Fe and FeSn, at 1.7 and 2.6 times the measured."}, "notes": ["BoltzTraP2 interpolated the bands from 1412 irreducible k-points. The sums over the Fermi surface are at 300 K, without spin–orbit coupling. The plasma frequency is Drude's, unscreened. All electrons are taken to have one mean free path λ, which isn't calculated. Correlations that make electrons heavier are left out."], "structure": {"cell": {"a": 16.811, "b": 4.596, "c": 9.197, "beta": 121.48}, "sites": [["Sr", "2a", 0, 0, 0], ["Sr", "4i", 0.2936, 0, 0.3304], ["Au", "4i", 0.1134, 0, 0.3931], ["Au", "4i", 0.1403, 0, 0.8452], ["Au", "4i", 0.3567, 0, 0.7492], ["Au", "4i", 0.4849, 0, 0.307], ["Ga", "2c", 0, 0, 0.5], ["Ga", "4i", 0.3256, 0, 0.9929]], "relaxed_in": "r²SCAN", "starting_structure": "a calculated one from the Alexandria database"}, "values": {"plasma_frequency_eV": 3.99, "rms_fermi_velocity_1e5_m_per_s": 5.67, "resistivity_times_mean_free_path_1e-16_ohm_m2": 19.5, "lowest_plasma_frequency_eV": 3.39, "highest_plasma_frequency_eV": 4.77, "resistivity_times_mean_free_path_along_best_axis_1e-16_ohm_m2": 13.6, "resistivity_times_mean_free_path_along_worst_axis_1e-16_ohm_m2": 26.8}, "ground_state": {"method": "r²SCAN", "program": "dft", "energy_above_hull_meV_per_atom": 24, "magnetic_order": "none"}, "notes_on_the_results": {"notes": ["The plasma frequency is 4.77 eV along b, 3.66 at 12° from c and 3.39 at 12° from the normal to the bc plane, with a root mean square of 3.99. On their own k-mesh, these sums have 0.41 states per eV and atom at the Fermi level.", "The resistivity times λ is 13.6 × 10⁻¹⁶ Ω m² along b, 23.1 at 14° from c and 26.8 at 14° from the normal to the bc plane, with a harmonic mean of 19.5."]}, "run_times": {"this_property": ["r²SCAN single point with band energies, 8 runs (14 atoms, 144 k-points): from 10 s (bands at 72 k-points) to 74 s (bands at 320 k-points) on 16 vCPUs, summing to 6.0 min.", "BoltzTraP2, band interpolation and Boltzmann transport, 4 runs (14 atoms, 7 bands): from 6 s (72 irreducible k-points) to 18 s (1,412 irreducible k-points) on 4 vCPUs (AMD EPYC), summing to 38 s.", "Together these used 99 vCPU-minutes."]}}